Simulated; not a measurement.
{"formula": "TlInS2", "space_group": "I4/mcm", "property": "orbital make-up of the electronic states", "method": {"name": "r²SCAN+rVV10, with Löwdin's projections of the states", "program": "our DFT code", "known_error": "In our tests on 61 crystals, our DFT code and VASP agreed within 0.05 eV on a centre and 1 point on a share nine times in ten, but another choice of orbitals often changes a share by 10 to 60% of itself, and typically moves a centre by 0.1 eV, or by 0.3 for an early metal's d and 0.7 for a metal's p."}, "notes": ["Our DFT code projects the states on free atoms' orbitals, made orthogonal by Löwdin's method, and our own script averages over energy, so counts and shares are approximate.", "A shell's centre is the mean energy of the middle 80% of its filled states, over all its element's atoms, and its marks are the means around their 10% and 90% points. Its count includes its share of the bonds, so a formally empty shell has one too.", "Energies are from the valence-band top, and states are counted down to −17 eV. A shell may have gaps between its marks, so its centre is a mean and needn't be a level. Weight in a distant band can pull a mark far out, and the centre too.", "The shares of the highest filled and the lowest empty state are means over any states that are degenerate with them. Those within 0.3 eV can differ, since a flatter band nearby can outweigh that state.", "The rest of the states lies in shells that aren't named, such as most elements' outer s, or in no orbital, as between the atoms.", "These states are calculated without spin–orbit coupling, which would split In 5p and Tl 6p.", "The remaining notes are on the crystal's structure and ground state.", "Without spin–orbit coupling, a narrow gap in r²SCAN+rVV10 of a compound of Sb, Te, Hg or Tl can be too wide as well as too narrow.", "With spin–orbit coupling a gap in r²SCAN+rVV10 is usually too narrow, so it needn't be nearer the real one than the gap without."], "values": {"filled_shells": {"Tl 6s": {"electrons_per_atom": 1.8, "centre_eV": -4.44, "lower_mark_eV": -6.3, "upper_mark_eV": -1.2}, "Tl 6p": {"electrons_per_atom": 0.9, "centre_eV": null, "lower_mark_eV": null, "upper_mark_eV": -1.8}, "In 5s": {"electrons_per_atom": 0.9, "centre_eV": -6.42, "lower_mark_eV": -13.1, "upper_mark_eV": -4.0}, "In 5p": {"electrons_per_atom": 1.5, "centre_eV": null, "lower_mark_eV": null, "upper_mark_eV": -2.0}, "S 3p": {"electrons_per_atom": 4.6, "centre_eV": -2.52, "lower_mark_eV": -5.4, "upper_mark_eV": -1.2}}, "shares_within_0.3_eV_of_the_valence_band_top_percent": {"S 3p": 71, "Tl 6s": 26, "Tl 6p": 1, "the rest": 2}, "shares_within_0.3_eV_of_the_conduction_band_bottom_percent": {"Tl 6p": 75, "S 3p": 5, "In 5p": 4, "Tl 6s": 1, "In 5s": 1, "the rest": 15}, "shares_of_the_highest_filled_state_percent": {"S 3p": 72, "Tl 6s": 27, "the rest": 1}, "shares_of_the_lowest_empty_state_percent": {"Tl 6p": 79, "In 5p": 4, "S 3p": 2, "the rest": 16}}, "structure": {"cell": {"a": 7.794, "c": 6.663}, "sites": [["Tl", "4a", 0, 0, 0.25], ["In", "4b", 0, 0.5, 0.25], ["S", "8h", 0.1685, 0.6685, 0]], "relaxed_in": "r²SCAN+rVV10", "starting_structure": "a calculated one from the Materials Project"}, "ground_state": {"method": "r²SCAN+rVV10", "program": "our DFT code", "energy_above_hull_meV_per_atom": 30, "magnetic_order": "none"}, "notes_on_the_results": {"notes": ["Part of Tl 6p lies far down, among the s bands, which pull its lower mark down to −12.6 eV, and can pull its centre too, which comes out at −4.72 eV, so neither is given as a value.", "Part of In 5p lies far down, among the s bands, which pull its lower mark down to −12.8 eV, and can pull its centre too, which comes out at −6.17 eV, so neither is given as a value.", "The remaining notes are on the crystal's structure and ground state.", "The crystal lies 30 meV per atom above another structure of this formula, a measured one (COD 7222901) in space group P6_3/mmc."]}, "run_times": {"this_property": ["Our DFT code, r²SCAN+rVV10 single point with density of states (8 atoms, 5×5×5 k-mesh, 11×11×11 k-mesh for the density of states): 9 s on 16 vCPUs (AMD EPYC)."]}}